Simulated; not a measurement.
{"formula": "RbLi2CuSe2", "space_group": "I4/mmm", "property": "spin–orbit splittings at the band edges", "method": {"name": "r²SCAN with spin–orbit coupling", "program": "dft", "known_error": "In our tests on 11 semiconductors with no atom heavier than tellurium, r²SCAN's split-off energies were typically 5% under the measured ones (in Carrier and Wei, arXiv:cond-mat/0403409), while its gaps are usually too narrow, and its spin splittings have had only one test against measurement (Sakano et al., arXiv:1205.3005)."}, "notes": ["The bands, and so the gap, were made self-consistent with spin–orbit coupling, with no atom moved.", "The crystal has an inversion, which with time reversal keeps every level twofold, so no band's spins are split.", "Coordinates of k are in the reciprocal axes of the conventional cell.", "The remaining notes are on the crystal's structure and ground state.", "r²SCAN+rVV10 puts Cu's and Ag's filled d levels too high, so such a compound's gap is typically 0.6 to 1.1 eV too narrow, and can close."], "values": {"r²SCAN_gap_without_the_coupling_eV": 2.72, "r²SCAN_gap_with_the_coupling_eV": 2.61, "valence_top_at": "zone-boundary point k = (0, 0, 1)", "conduction_bottom_at": "Γ", "valence_spin_splitting_meV": 0, "valence_spin_splitting_coefficient_α_eV_Å": 0, "conduction_spin_splitting_meV": 0, "conduction_spin_splitting_coefficient_α_eV_Å": 0}, "structure": {"cell": {"a": 4.604, "c": 13.695}, "sites": [["Rb", "2a", 0, 0, 0], ["Li", "4d", 0, 0.5, 0.25], ["Cu", "2b", 0, 0, 0.5], ["Se", "4e", 0, 0, 0.3383]], "relaxed_in": "r²SCAN+rVV10", "starting_structure": "a calculated one, made by putting other elements into a structure from the Materials Project or the Crystallography Open Database and relaxing it with the learned potential PET-OMat"}, "ground_state": {"method": "r²SCAN+rVV10", "program": "dft", "energy_above_hull_meV_per_atom": 62, "magnetic_order": "none"}, "notes_on_the_results": {"notes": ["Without the coupling, neither edge is a threefold level that lies clear of the other bands, so no split-off energy is given.", "The remaining notes are on the crystal's structure and ground state.", "The crystal's relaxation began in space group I4mm with 6 atoms in the primitive cell, and ended within 0.03 Å of the higher symmetry of space group I4/mmm."]}, "run_times": {"this_property": ["r²SCAN single point, 2 runs (6 atoms): 7 s (75 k-points) and 7 s (256 k-points) on 4 vCPUs.", "r²SCAN single point with band energies, 2 runs (6 atoms, 75 k-points): 5 s (bands at 13 k-points) and 12 s (bands at 54 k-points) on 4 vCPUs.", "r²SCAN+SOC single point with band energies (6 atoms, 75 k-points, with a search for the band edges over many further k-points): 16 s on 16 vCPUs (Intel Xeon).", "Together these used 6.3 vCPU-minutes."]}}